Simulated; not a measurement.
{"formula": "Ba3CaPt2O9", "space_group": "P-3m1", "property": "magnetic ground state among collinear orders", "method": {"name": "r²SCAN", "program": "dft", "known_error": "On oxides and halides that come out as metals without a U in our tests, it told rightly whether a magnet has a net moment or is an antiferromagnet in 25 of 44, and gave moments to 32 of 38 that have no magnetic order. Its competing phases and elements may have used any of our builds. Put on one zero, their energies agreed within 0.13 meV per atom in nine of ten, but about one magnetic run in fifty ended in another state."}, "notes": ["The moments are spins alone, and a site's is that within a sphere whose radius is about 0.4 of its atom's shortest bond.", "A label such as O1 counts that element's sites, in the structure's order.", "The values with spin–orbit coupling rest on a further run, with no atom moved and the spins started along c. All the others leave it out.", "Without a U, r²SCAN can turn an insulating oxide or halide with moments into a metal.", "r²SCAN can give a metal moments that are too large, or that the real one lacks, and can choose the wrong order."], "caution": "Some of these results are doubtful; see the notes after them.", "values": {"magnetic_order": "ferromagnetic", "kind_of_order_is_decided_in_this_method": true, "net_moment_μB_per_formula_unit": 2.0, "magnetisation_T": 0.11, "site_moments_μB": {"Pt": 0.33, "O1": 0.16, "O2": 0.09}, "spin_polarisation_at_fermi_level_percent": -100, "whole_band_gap_of_the_insulating_spin_eV": 1.68, "with_spin_orbit": {"sizes_of_spin_moments_μB": {"Pt": 0.0, "O": 0.0}, "net_spin_moment_μB_per_formula_unit": 0.0}, "without_it_on_the_same_k_points": {"sizes_of_spin_moments_μB": {"Pt": 0.33, "O": 0.11}, "net_spin_moment_μB_per_formula_unit": 2.0}, "list_of_orders": [{"order": "parallel spins", "energy_meV_per_magnetic_atom": 0}, {"order": "spins opposed in none of the Pt–Pt pairs at 4.09 Å and all at 5.93 Å", "energy_meV_per_magnetic_atom": 13.6}, {"order": "spins opposed in 1/6 of the Pt–Pt pairs at 4.09 Å and 1/3 at 5.93 Å", "energy_meV_per_magnetic_atom": 19.0}, {"order": "spins opposed in 1/3 of the Pt–Pt pairs at 4.09 Å and 1/3 at 5.93 Å", "energy_meV_per_magnetic_atom": 29}]}, "structure": {"cell": {"a": 5.843, "c": 7.184}, "sites": [["Ba", "1a", 0, 0, 0], ["Ba", "2d", "1/3", "2/3", 0.3304], ["Ca", "1b", 0, 0, 0.5], ["Pt", "2d", "1/3", "2/3", 0.8392], ["O", "3e", 0.5, 0, 0], ["O", "6i", 0.1782, 0.8218, 0.6835]], "relaxed_in": "r²SCAN", "starting_structure": "a calculated one from the Alexandria database"}, "ground_state": {"method": "r²SCAN", "program": "dft", "energy_above_hull_meV_per_atom": 31}, "notes_on_the_results": {"notes": ["By their coarse meshes of k-points, the list's energies can be several meV off.", "The polarisation is averaged over about 0.1 eV, and is negative since it favours the minority spin.", "Another structure of this formula, one built by analogy with a form of Ba₃CaIr₂O₉, in space group C2/c, lies 27 meV per atom below the crystal.", "The pairs that O bridges at over 140° are Pt–O–Pt at 4.09 Å (180°).", "This is the lowest state found from 12 collinear starts. The list's distances and energies, per Pt, are from rougher runs with fewer k-points, on the structure relaxed from parallel spins. With the two compared states relaxed and with the full k-points, the best other state lies 14.7 meV per Pt higher. The list leaves out further states, from +35 up.", "The Pt ions lie on a symmetry axis and, by a rough count from the net moment, may have their d level partly filled. Uniform strains that split it led to no clearly lower state, but no run started from a Jahn–Teller distortion that alternates from ion to ion. So r²SCAN could have missed a gap that needs such a distortion, or an order of the orbitals or charges.", "The ground state's Fermi level lies about 0.3 eV below a gap of about 1.2 eV, with 2 holes between them for every 15 atoms. It is a half-metal, with its gap in the majority spin.", "Its states at the Fermi level have no value with spin–orbit coupling, since the ground state and the further runs with it and without it don't all have the same net moment, which may or may not be the coupling's doing.", "The moments vanish in a run with spin–orbit coupling, so the magnetic order that is given may exist only without it."]}}